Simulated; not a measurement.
{"material": "amorphous As₄₉Se₅₁", "family": "selector and phase-change alloys", "design": {"base": "Se", "second": "As", "second_percent": 49, "third": null, "third_percent": 0, "fourth": null, "fourth_percent": 0}, "nominal_atomic_percent": {"As": 49.0, "Se": 51.0}, "method": "One cell of this glass, which learned potentials quenched from the melt and DFT then relaxed. One cell's values scatter about the glass's. The melts were cooled under a load, which was chosen to bring six trial glasses near their measured densities. So fast a quench leaves more disorder than a real glass has, and the composition may really crystallise or unmix. VASP then calculated the cells in r²SCAN+rVV10 at one k-point, without spin. A cell counts as relaxed if no force is over 0.15 eV/Å. A learned potential proposes how the ions follow a strain or a field, and directions in which it slides are pinned. That can leave one cell's modulus a fifth too high. The moduli are Voigt's averages, an upper bound. Neighbours are counted within 0.4 Å of the sum of their covalent radii but not across four-membered rings, and their means are over the atoms. The mean bond length averages each kind of bond's median. The formation energy is from the elements' crystals and molecules, whose runs had their own cutoff and k-meshes, with no correction. The electrons' responses are plain r²SCAN's. The spectrum is of independent electrons on a finer mesh, with the empty bands raised by HSE06's shift. Tauc's line is fitted where α is 100,000 to 400,000 per cm. The index is at 1550 nm, from that spectrum alone. The index leaves out the defects' absorption, below the Tauc gap or under 0.25 eV in r²SCAN. A nearly gapless cell's index can be a fifth from the others'.", "check_against_measurements": {"summary": "Against measurements on chalcogenide films and glasses, this method's mean error, and its root-mean-square error in a change, were: density 3% low and 4% (32 cases, and 1 with no value); Young's modulus 14% low and 20% (32 cases); index 7% high and 11% (18 cases); dielectric constant κ 4% high and 24% (8 cases, and 2 with no value); Tauc gap 22% low and 29% (27 cases). Over amorphous materials of all sorts, they were 1% high and 2% for 50 bond lengths, and 1% high and 13% for 53 coordination numbers. Between like materials the Tauc gap did no better than predicting no change. There were too few cases to judge dielectric constant κ. No formation energy or thermal conductivity was compared.", "properties": {"density": {"bar": "met", "least_change_taken_as_resolved": "10%"}, "Young's modulus": {"bar": "missed, with an error in a change of 20%, against a bar of 13% and 44% for predicting no change", "least_change_taken_as_resolved": "22%"}, "refractive index": {"bar": "missed, with an error in a change of 11%, against a bar of 3.5% and 22% for predicting no change", "least_change_taken_as_resolved": "13%"}, "mean bond length": {"bar": "missed, with an error in a change of 2.7% among films, against a bar of 2% and 22% for predicting no change", "least_change_taken_as_resolved": "4%"}, "mean coordination number": {"bar": "missed, with an error in a change of 13% (15% among films), against a bar of 10% and 69% for predicting no change", "least_change_taken_as_resolved": "17%"}}, "failed": {"Tauc gap, between like materials": "an error in a change of 29%, against a bar of 9% and 24% for predicting no change"}}, "atoms_in_the_cell": {"As": 50, "Se": 52}, "density_g_per_cm3": 4.502, "youngs_modulus_gpa": 18.504, "mean_coordination": 2.49, "mean_bond_length_angstrom": 2.44, "formation_energy_ev_per_atom": -0.021, "bulk_modulus_gpa": 15.11, "shear_modulus_gpa": 7.14, "failures": [], "structure_from_the_learned_potential": {"cubic_cell_side_angstrom": 14.139, "positions_angstrom": {"As": [[7.842, 2.932, 9.07], [1.442, 6.712, 7.817], [7.724, 12.596, 11.839], [11.136, 5.281, 4.883], [2.234, 8.734, 1.113], [3.25, 5.812, 5.254], [13.774, 10.688, 0.438], [12.739, 9.291, 8.584], [1.245, 7.308, 10.303], [2.965, 2.203, 2.74], [9.157, 0.537, 6.475], [3.295, 13.761, 10.627], [0.63, 1.65, 11.986], [12.593, 7.205, 5.405], [6.172, 2.903, 5.841], [13.476, 4.72, 10.557], [0.489, 12.105, 7.02], [9.401, 6.324, 3.458], [6.186, 13.161, 13.767], [6.5, 1.577, 13.688], [5.494, 6.688, 5.89], [12.475, 3.928, 3.286], [14.034, 3.329, 8.581], [2.763, 13.4, 5.325], [6.768, 9.503, 9.939], [10.642, 0.312, 9.723], [9.684, 2.784, 7.436], [10.894, 8.881, 10.286], [10.617, 7.96, 2.002], [0.911, 1.82, 4.098], [3.66, 13.345, 8.195], [3.986, 11.877, 13.546], [10.927, 13.24, 2.401], [8.012, 9.406, 4.519], [7.002, 10.083, 1.133], [2.687, 9.702, 5.107], [4.911, 4.558, 12.489], [6.966, 4.523, 1.512], [4.743, 6.598, 9.641], [9.795, 12.694, 13.22], [9.085, 7.438, 7.504], [1.519, 12.821, 3.176], [5.578, 11.738, 5.684], [1.298, 5.321, 1.935], [11.359, 0.759, 5.265], [12.328, 1.518, 12.07], [12.321, 7.957, 12.131], [1.975, 6.538, 14.015], [11.783, 1.81, 0.329], [4.188, 2.171, 13.069]], "Se": [[10.789, 8.625, 6.172], [11.121, 12.594, 11.219], [7.212, 4.53, 13.216], [6.889, 7.185, 10.578], [4.814, 1.492, 10.843], [14.056, 8.835, 1.905], [13.209, 6.272, 7.567], [10.571, 6.468, 13.057], [8.454, 9.662, 8.16], [6.943, 12.453, 1.75], [0.987, 3.997, 12.087], [9.693, 10.009, 2.9], [4.72, 8.103, 7.688], [5.523, 4.712, 7.271], [10.297, 6.721, 9.443], [5.031, 13.879, 4.702], [11.859, 10.013, 13.279], [3.435, 8.162, 10.879], [0.232, 4.022, 4.772], [1.521, 3.101, 1.04], [6.327, 1.52, 7.788], [5.811, 12.27, 8.065], [11.767, 12.623, 4.606], [12.939, 14.084, 1.286], [2.523, 14.096, 1.465], [2.055, 4.434, 8.388], [1.562, 10.056, 13.267], [3.152, 11.045, 3.106], [2.04, 1.391, 6.163], [8.756, 1.482, 10.757], [4.443, 11.716, 11.206], [13.066, 5.482, 1.523], [9.456, 13.06, 8.186], [4.161, 4.566, 3.511], [7.886, 11.796, 5.013], [8.5, 3.595, 5.526], [11.526, 3.662, 11.366], [0.348, 9.523, 10.242], [0.675, 1.303, 9.594], [2.27, 11.413, 8.504], [8.003, 10.204, 11.932], [4.295, 5.975, 0.182], [9.355, 4.495, 1.877], [12.608, 11.687, 8.276], [2.151, 7.635, 3.964], [0.366, 10.153, 5.591], [9.591, 0.835, 14.05], [6.096, 9.023, 3.084], [10.02, 1.129, 3.282], [4.942, 9.707, 13.982], [9.116, 7.828, 0.135], [6.414, 2.17, 1.876]]}}, "structure_relaxed_by_dft": {"cubic_cell_side_angstrom": 14.254, "positions_angstrom": {"As": [[7.967, 2.846, 9.037], [1.332, 6.957, 7.782], [7.645, 12.71, 11.832], [11.15, 5.387, 4.969], [2.256, 8.763, 1.148], [3.215, 5.844, 5.31], [13.903, 10.751, 0.529], [12.868, 9.476, 8.645], [1.119, 7.508, 10.294], [3.301, 2.438, 2.892], [9.23, 0.411, 6.325], [3.341, 13.933, 10.697], [0.688, 1.747, 12.067], [12.506, 7.405, 5.461], [6.073, 2.884, 5.972], [13.498, 4.882, 10.878], [0.532, 12.221, 6.999], [9.479, 6.298, 3.353], [6.215, 13.243, 13.857], [6.63, 1.517, 13.771], [5.4, 6.665, 6.125], [12.618, 3.969, 3.498], [14.075, 3.611, 8.819], [2.89, 13.562, 5.432], [6.645, 9.508, 10.099], [10.672, 0.248, 9.661], [9.722, 2.666, 7.28], [10.948, 9.181, 10.314], [10.685, 8.004, 1.939], [1.176, 2.017, 4.141], [3.715, 13.472, 8.244], [3.921, 12.018, 13.715], [11.165, 13.341, 2.274], [8.031, 9.353, 4.515], [6.989, 10.091, 1.135], [2.717, 9.783, 5.115], [4.94, 4.5, 12.659], [7.214, 4.393, 1.502], [4.667, 6.571, 9.904], [9.768, 12.745, 13.169], [9.127, 7.528, 7.658], [1.623, 13.081, 3.247], [5.648, 11.776, 5.714], [1.344, 5.35, 1.969], [11.508, 0.616, 5.255], [12.524, 1.437, 12.059], [12.416, 8.259, 12.148], [2.018, 6.585, 14.141], [11.964, 1.745, 0.204], [4.283, 2.092, 13.225]], "Se": [[10.765, 8.857, 6.367], [11.118, 12.653, 11.187], [7.273, 4.484, 13.306], [6.837, 7.215, 10.79], [4.945, 1.483, 10.969], [14.119, 8.71, 1.75], [13.204, 6.36, 7.531], [10.84, 6.608, 13.124], [8.183, 9.697, 8.204], [7.204, 12.493, 1.619], [0.927, 4.089, 12.365], [9.692, 10.003, 2.876], [4.46, 8.012, 7.945], [5.449, 4.666, 7.484], [10.288, 6.955, 9.65], [5.181, 13.939, 4.759], [11.965, 10.253, 13.417], [3.326, 8.166, 11.088], [0.302, 4.125, 4.925], [1.793, 3.135, 1.123], [6.414, 1.404, 7.831], [5.779, 12.234, 8.135], [11.922, 12.627, 4.491], [13.221, 14.201, 1.152], [2.909, 14.202, 1.664], [1.968, 4.708, 8.49], [1.592, 10.173, 13.448], [3.06, 11.128, 3.082], [2.209, 1.46, 6.248], [8.854, 1.44, 10.768], [4.373, 11.857, 11.338], [13.218, 5.388, 1.607], [9.429, 13.14, 8.153], [4.399, 4.674, 3.635], [7.979, 11.741, 5.08], [8.394, 3.618, 5.527], [11.601, 3.573, 11.464], [0.308, 9.775, 10.366], [0.796, 1.58, 9.667], [2.185, 11.643, 8.671], [7.97, 10.315, 12.01], [4.327, 5.966, 0.225], [9.622, 4.469, 1.792], [12.692, 11.846, 8.162], [2.162, 7.682, 4.014], [0.415, 10.191, 5.669], [9.758, 0.757, 14.137], [6.039, 9.124, 3.132], [10.253, 1.089, 3.208], [4.918, 9.837, 14.093], [9.229, 7.819, 0.042], [6.691, 2.034, 1.864]]}}, "run_times": ["melt and quench on a learned NEP in LAMMPS, and an anneal on PET-MAD-S 1.6, 6 runs (98 to 102 atoms): 690 to 1,155 s each on 4 vCPUs (AMD EPYC).", "r²SCAN+rVV10 relaxation in VASP, 6 runs (98 to 102 atoms): 439 to 1,670 s each on 16 vCPUs (AMD EPYC, Intel Xeon).", "r²SCAN response to a field in VASP, 4 runs (98 to 102 atoms): 1,328 to 3,467 s each on 16 vCPUs (AMD EPYC).", "r²SCAN+rVV10 force constants in VASP, 4 runs (98 to 102 atoms): 417 to 703 s each on 16 vCPUs (AMD EPYC, Intel Xeon).", "r²SCAN+rVV10 elastic constants in VASP, 6 runs (98 to 102 atoms): 652 to 1,310 s each on 16 vCPUs (AMD EPYC, Intel Xeon).", "HSE06 levels in VASP, 4 runs (98 to 102 atoms): 167 to 212 s each on 16 vCPUs (AMD EPYC, Intel Xeon).", "r²SCAN optical spectrum in VASP, 4 runs (98 to 102 atoms): 366 to 846 s each on 16 vCPUs (AMD EPYC, Intel Xeon)."]}